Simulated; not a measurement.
{"formula": "BaSrZn2Ge2", "space_group": "P-3m1", "property": "band gap", "method": {"name": "HSE06, without phonons or spin–orbit coupling", "program": "dft", "known_error": "In our tests HSE06 closed several narrow gaps, of up to 0.3 eV, and an optical one of 0.75 eV. A zero can also be false where the real crystal has a lower symmetry."}, "structure": {"cell": {"a": 4.38, "c": 9.38}, "sites": [["Ba", "1a", 0, 0, 0], ["Sr", "1b", 0, 0, 0.5], ["Zn", "2d", "1/3", "2/3", 0.2637], ["Ge", "2d", "1/3", "2/3", 0.7394]], "relaxed_in": "r²SCAN", "starting_structure": "a calculated one from the Open Quantum Materials Database"}, "values": {"band_gap_eV": 0.0}, "ground_state": {"method": "r²SCAN", "program": "dft", "energy_above_hull_meV_per_atom": 0, "band_gap_eV": 0.0, "magnetic_order": "none"}, "notes_on_the_results": {"notes": ["The valence and conduction bands overlap, by at least 0.47 eV."]}, "run_times": {"this_property": ["HSE06 single point with band energies (6 atoms, 108 k-points, bands at 2 k-points): 28 s on 16 vCPUs (AMD EPYC)."]}}